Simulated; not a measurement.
{"formula": "Cu2Mg3(AsO4)3", "space_group": "C2/c", "property": "relaxed structure and formation energy", "method": {"name": "r²SCAN+U (U = 3 eV on Cu)", "program": "dft", "known_error": "On oxides, oxysalts and halides of mono- and divalent Cu in our tests, each left out of the fit of its elements' energies, it missed measured formation enthalpies by 0.02 eV per atom on average. Its competing phases and elements may have used any of our builds. Put on one zero, their energies agreed within 0.13 meV per atom in nine of ten, but about one magnetic run in fifty ended in another state."}, "notes": ["A learned potential took the relaxation's first steps, and DFT finished it. No distortion of lower symmetry was looked for, except any that an order of spins or orbitals brings, so the crystal may be unstable against one.", "The hull is built from a list of measured and predicted phases of these elements, in the same method. Most of those were relaxed by a learned potential and then loosely by DFT, which in a few left the potential's cell as it was.", "The energies of the metals with a U, and of O₂, F₂ and Cl₂, each have a shift that is fitted to measured formation enthalpies.", "A label such as Cu1 counts that element's sites, in the structure's order.", "Our list of phases has no other structure of this formula, so none was compared.", "The relaxed crystal is itself among the listed phases, one from the Materials Project.", "In our tests on ten oxides and oxychlorides of divalent Cu, the gap in r²SCAN with a U missed measured ones by 0.4 eV on average, and was from 1.0 too narrow to 0.4 too wide.", "r²SCAN+U can choose the wrong magnetic order, or give one to a crystal that really has none."], "caution": "Some of these results are doubtful; see the notes after them.", "values": {"formation_energy_eV_per_atom": -1.927, "energy_above_hull_meV_per_atom": 0, "band_gap_eV": 1.27, "gap_is_direct": false, "least_direct_gap_eV": 1.28, "density_g_per_cm3": 4.32, "volume_Å3_per_atom": 11.87, "magnetic_order": "antiferromagnetic", "kind_of_order_is_decided_in_this_method": false, "net_moment_μB_per_formula_unit": 0.0, "dimensions_of_bonding": 3, "is_polar": false, "nearest_neighbours_Å": {"As–O": 1.68, "Cu–O": 1.88, "Mg–O": 2.04}, "neighbours": {"Cu1": "2 O at 1.88 Å (180° apart)", "Cu2": "4 O (2 at 1.92 and 2 at 1.94 Å) [CuO₄ square, angles 79 to 100°]", "Mg1": "6 O (4 at 2.09 and 2 at 2.13 Å)", "Mg2": "6 O at 2.04 to 2.13 Å [MgO₆ octahedron, angles 77 to 109°]", "As1 and As2": "4 O at 1.68 to 1.72 Å [AsO₄ tetrahedron, angles 92 to 116°]", "O1, O4 and O6": "1 As at 1.68 Å and 2 Mg at 2.06 to 2.13 Å", "O2, O3 and O5": "1 As at 1.70 to 1.72 Å, 1 Cu at 1.88 to 1.94 Å and 1 Mg at 2.04 to 2.13 Å"}, "shortest_distances_of_other_pairs_Å": {"Cu–Mg": 3.1, "Mg–Mg": 3.18, "Cu–Cu": 3.35}, "lowest_mixture_of_other_formulas": [{"formula": "Mg3(AsO4)2", "space_group": "I-4", "share_of_atoms": 0.433, "formation_energy_eV_per_atom": -2.324, "structure_is_from": "the Materials Project"}, {"formula": "Mg2As2O7", "space_group": "C2/m", "share_of_atoms": 0.275, "formation_energy_eV_per_atom": -2.141, "structure_is_from": "the Materials Project"}, {"formula": "Cu3(AsO4)2", "space_group": "P2_1/c", "share_of_atoms": 0.217, "formation_energy_eV_per_atom": -1.177, "structure_is_from": "the Materials Project"}, {"formula": "Cu2O", "space_group": "Pn-3m", "share_of_atoms": 0.075, "formation_energy_eV_per_atom": -0.575, "structure_is_from": "the Materials Project"}], "energy_above_that_mixture_meV_per_atom": -32}, "structure": {"cell": {"a": 11.939, "b": 12.861, "c": 6.71, "beta": 112.87}, "sites": [["Cu", "4a", 0, 0, 0], ["Cu", "4e", 0, 0.4975, 0.25], ["Mg", "4e", 0, 0.7424, 0.25], ["Mg", "8f", 0.2133, 0.1574, 0.62], ["As", "4e", 0, 0.2882, 0.25], ["As", "8f", 0.2328, 0.1175, 0.1234], ["O", "8f", 0.0365, 0.2186, 0.4781], ["O", "8f", 0.107, 0.3812, 0.2656], ["O", "8f", 0.1152, 0.3907, 0.8155], ["O", "8f", 0.162, 0.1726, 0.8792], ["O", "8f", 0.1712, 0.0025, 0.6123], ["O", "8f", 0.2156, 0.1889, 0.3193]], "relaxed_in": "r²SCAN+U (U = 3 eV on Cu)", "before_relaxation": {"source": "a calculated one from the Materials Project", "space_group": "C2/c", "cell": {"a": 12.062, "b": 13.049, "c": 6.823, "beta": 113}, "sites": [["Cu", "4a", 0, 0, 0], ["Cu", "4e", 0, 0.497, 0.25], ["Mg", "4e", 0, 0.7434, 0.25], ["Mg", "8f", 0.2133, 0.1574, 0.6205], ["As", "4e", 0, 0.2869, 0.25], ["As", "8f", 0.2322, 0.1178, 0.1235], ["O", "8f", 0.0354, 0.216, 0.4783], ["O", "8f", 0.1071, 0.3811, 0.2648], ["O", "8f", 0.1146, 0.3902, 0.8146], ["O", "8f", 0.1612, 0.1726, 0.8773], ["O", "8f", 0.1687, 0.0029, 0.6114], ["O", "8f", 0.2149, 0.1894, 0.3205]]}}, "notes_on_the_results": {"notes": ["The lowest orders that were compared lie within 1 meV per magnetic atom of each other, so in this method the crystal would order only below about 10 K, if at all, unless other pairs of spins couple more strongly.", "Through its 2 O, Cu1 shares corners with 2 Mg and 2 As. Through its 4 O, Cu2 shares edges with 1 Mg and 1 As, and corners with 2 Mg and 2 As. Through its 6 O, Mg1 shares edges with 1 Cu and 2 Mg, and corners with 6 As. Through its 6 O, Mg2 shares edges with 2 Mg, and corners with 2 Cu and 6 As. Through its 4 O, As1 shares an edge with 1 Cu, and corners with 6 Mg. Through its 4 O, As2 shares corners with 2 Cu and 6 Mg.", "The formation energy is relative to Cu's fitted energy, hcp Mg, black As (not its usual form) and O₂'s fitted energy.", "The magnetic order is undecided, since the lowest states are too close to rank with confidence.", "Occupations of the d shells' natural orbitals, out of 1 for each spin, with U = 3 eV on Cu: Cu1, 1.00 × 3, 0.99, 0.91 in both spins; Cu2, majority 1.00 × 2, 0.99 × 2, 0.98 and minority 1.00 × 3, 0.98, 0.34.", "The electrons with a U may settle in several states, and this is the lowest that a search found in this cell.", "The band gap is indirect, from Γ to the zone-boundary point k = (0, 0, 0.5). The least direct gap lies at Γ. Here k is in the reciprocal axes of the conventional cell."]}, "run_times": {"relaxation_and_ground_state": ["The learned potential PET-MAD, first guess at the structure, which DFT may not use (40 atoms): 10 s on 4 vCPUs (Intel Xeon).", "r²SCAN+U single point, 16 runs (spin-polarised): from 15 s (40 atoms, 24 k-points, light settings) to 2.8 min (40 atoms, 90 k-points) on 16 vCPUs, summing to 9.3 min.", "r²SCAN+U single point, 3 runs (40 atoms, light settings): from 15 s (24 k-points) to 50 s (12 k-points, spin-polarised) on 4 vCPUs, summing to 91 s.", "r²SCAN+U search for the lowest filling of the orbitals, 2 runs (40 atoms, 9 k-points, spin-polarised, light settings): 51 s to 4.1 min each on 4 vCPUs.", "r²SCAN+U relaxation (40 atoms, 24 k-points, spin-polarised, 5 steps): 29 s on 16 vCPUs (AMD EPYC).", "r²SCAN+U single point with band energies, 2 runs (40 atoms, 90 k-points, spin-polarised): 2.1 min (bands at 37 k-points) and 2.3 min (bands at 68 k-points) on 16 vCPUs (AMD EPYC).", "Together these used 4.2 vCPU-hours."]}}